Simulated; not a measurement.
{"formula": "CrN", "space_group": "Pmmn", "property": "the elastic constants, and the bulk, shear and Young's moduli", "method": {"name": "small strains, starting from the crystal as relaxed in optB86b-vdW", "program": "VASP 6.6.1", "run_in": "optB86b-vdW", "as_run": ["VASP strained the relaxed crystal, in optB86b-vdW."], "by_quantity": ["elastic constant C₁₁, elastic constant C₁₂, elastic constant C₁₃, elastic constant C₃₃, elastic constant C₄₄, elastic constant C₆₆: optB86b-vdW; in the listed cell's axes, as a mean over any domains of the calculated Pmmn structure"], "in_general": "The cell is strained slightly along each independent direction, its atoms are relaxed, and the elastic constants are read from the stresses, in the ground state's own method and magnetic order. The moduli are Hill's means for a dense polycrystal at 0 K. They say how a perfect crystal gives at first, and nothing of when it yields or breaks. Our DFT code, VASP or ABINIT gives the forces and stresses, and our own scripts fit the constants to them. Outside our DFT code they also relax the atoms, and they correct VASP's stress for its cutoff."}, "notes": ["VASP strained the relaxed crystal, in optB86b-vdW."], "structure": {"origin_choice": 2, "cell": {"a": 2.983, "b": 4.06, "c": 2.837}, "sites": [["Cr", "2a", 0.25, 0.25, 0.2033], ["N", "2b", 0.25, 0.75, 0.2875]], "relaxed_in": "optB86b-vdW", "starting_structure": "a measured one from the Crystallography Open Database"}, "values": {"bulk_modulus_in_GPa": 263, "shear_modulus_in_GPa": 155, "Young's_modulus_in_GPa": 389}, "notes_on_the_results": {"notes": ["Elastic constants in GPa (atoms relaxed under strains of about 2%, x along a and y in the plane of a and b): C₁₁ = 549, C₁₂ = 105, C₁₃ = 212, C₂₂ = 534, C₂₃ = 103, C₃₃ = 454, C₄₄ = 92.3, C₅₅ = 240, C₆₆ = 123.", "A polycrystal, by Hill's mean: bulk modulus 263 GPa, shear modulus 155 GPa, Young's modulus 389 GPa, Poisson's ratio 0.25."]}, "run_times": {"this_calculation": ["The learned potential PET-OMat, finite-difference Hessian to precondition DFT's relaxation, 7 runs (8 atoms): 8 to 10 s each on 4 vCPUs (AMD EPYC), summing to 60 s.", "VASP, optB86b-vdW relaxation in a fixed cell for the elastic constants, 7 runs (8 atoms, 4,692 k-points, spin-polarised): from 45 min (4 steps) to 5.2 h (7 steps) on 16 vCPUs, summing to 24 h.", "Together these used 384 vCPU-hours."]}}